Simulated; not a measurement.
{"formula": "Fe2RhIr6", "space_group": "P-1", "property": "Mössbauer parameters", "of": {"nucleus": "193Ir"}, "method": {"name": "r²SCAN", "program": "dft", "known_error": "These runs use the DFT code's usual PAW data, as the ground state did."}, "notes": ["The hyperfine field rests on the calculated magnetic order, leaves out its orbital and dipolar parts, which can be as large, and isn't given as a value. It has hardly been tested at this nucleus, and may be several times off.", "Spin–orbit coupling is left out, which can move the gradients at and beside Ir. In our tests it moved some heavy elements' by next to nothing, and Bi's in Bi₂Se₃ by over half.", "The gradients are those of the magnetic state, whose order, uneven filling of the orbitals or slight distortion can give a site a gradient or an asymmetry that the structure's symmetry forbids.", "Where the asymmetry is near 1, the signs and Vzz's axis say little.", "The remaining notes are on the crystal's structure and ground state.", "r²SCAN puts the magnetic metals Cr, Fe and Co too low in energy beside many of their compounds, so one that has been made can seem unstable, most of all where that element is among its competing phases.", "r²SCAN can give a metal moments that are too large, or that the real one lacks, and can choose the wrong order."], "structure": {"cell": {"a": 4.665, "b": 4.682, "c": 6.732, "alpha": 83.37, "beta": 76.52, "gamma": 59.94}, "sites": [["Fe", "2i", 0.4475, 0.6636, 0.6641], ["Rh", "1a", 0, 0, 0], ["Ir", "2i", 0.1128, 0.337, 0.6644], ["Ir", "2i", 0.2222, 0.9999, 0.3363], ["Ir", "2i", 0.3353, 0.3342, 0.9947]], "relaxed_in": "r²SCAN", "starting_structure": "a calculated one from the Alexandria database"}, "values": {"sites": {"Ir1": {"isomer_shift_mm_per_s": 0.4, "quadrupole_splitting_mm_per_s": 0.6, "Vzz_1e21_V_per_m2": 3.63, "asymmetry": 0.66, "Vzz_axis": "along its bonds to Fe and Ir", "contact_hyperfine_field_T": null}, "Ir2": {"isomer_shift_mm_per_s": 0.38, "quadrupole_splitting_mm_per_s": 0.54, "Vzz_1e21_V_per_m2": 3.17, "asymmetry": 0.86, "Vzz_axis": "at 70° to its shortest bond (to Ir)", "contact_hyperfine_field_T": null}, "Ir3": {"isomer_shift_mm_per_s": 0.4, "quadrupole_splitting_mm_per_s": 0.68, "Vzz_1e21_V_per_m2": 4.36, "asymmetry": 0.29, "Vzz_axis": "at 41° to its shortest bond (to Ir)", "contact_hyperfine_field_T": null}}, "mean_isomer_shift_mm_per_s": 0.4}, "ground_state": {"method": "r²SCAN", "program": "dft", "energy_above_hull_meV_per_atom": 63, "magnetic_order": "antiferromagnetic"}, "notes_on_the_results": {"notes": ["The parameters are for atoms at rest. Velocities are for the γ ray of 73 keV. The splitting has the sign of eQVzz, for the ground level's tabulated quadrupole moment Q of +751 mb (Stone, IAEA, INDC(NDS)-0833, 2021). A site's number counts its element's sites in the structure's order.", "At Ir1 the calculation gives a contact hyperfine field of size 53.1 T.", "At Ir2 the calculation gives a contact hyperfine field of size 51.6 T.", "At Ir3 the calculation gives a contact hyperfine field of size 1.5 T.", "By Löwdin's projections in the DFT code, Ir1's d orbitals hold 7.92 electrons, and dxy + dx²−y² − (dxz + dyz)/2 − dz² is +0.01, with z along the axis of Vzz; Ir2's d orbitals hold 7.92 electrons, and dxy + dx²−y² − (dxz + dyz)/2 − dz² is −0.01, with z along the axis of Vzz; Ir3's d orbitals hold 7.89 electrons, and dxy + dx²−y² − (dxz + dyz)/2 − dz² is +0.02, with z along the axis of Vzz. These counts move charge from anions to cations, so they compare only between sites with like neighbours, and to about 0.03 electron. A positive imbalance makes Vzz more positive, but uneven p orbitals, which aren't counted, often outweigh it.", "The isomer shift is against Ir metal, from the density at the nucleus by a straight line that is fitted to the measured shifts of 7 sites. So few sites make the known error itself unsure, and five of them are complex ions, which we calculated in salts of our own choice."]}, "run_times": {"this_property": ["r²SCAN single point with electric field gradients (18 atoms, 784 k-points, spin-polarised): 3.8 min on 60 vCPUs (Intel Xeon).", "r²SCAN single point with electric field gradients on a coarser k-mesh as a check (18 atoms, 396 k-points, spin-polarised): 3.3 min on 16 vCPUs (Intel Xeon).", "r²SCAN single point (18 atoms, 396 k-points, spin-polarised): 2.0 min on 16 vCPUs (AMD EPYC).", "Together these used 5.2 vCPU-hours."]}}